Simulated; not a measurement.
{"formula": "Mn3Cl7F", "space_group": "Cm", "property": "one free layer's structure and bands, and the energy to peel it off the crystal", "method": {"name": "r²SCAN+U+rVV10 (U = 1.7 eV on Mn), with HSE06 for the gap that is marked so", "program": "dft", "known_error": "Layers with moments or a Hubbard U are all but untested against measurement, and in our tests of r²SCAN+rVV10 on others its exfoliation energies lay within the wide scatter of measurements for three crystals and 35% under the one measurement for a fourth, the gaps of 11 monolayers were on average a fifth narrower than tunnelling spectra give on a substrate (which itself narrows them), and the ionisation energies of three dichalcogenides were within 0.15 eV of the usual values on a substrate, so that with the narrow gaps their affinities came out 0.4 to 0.6 eV too large, while wide-gap BN's ionisation energy was 1.5 eV too small. Those tests were all without HSE06."}, "notes": ["Here k is in the reciprocal vectors of the layer's cell.", "The layer is polar, so its ionisation energies and affinities are for its lower face and then its upper one, by the heights in its structure.", "The layer's gap and levels depend on the Hubbard U, and on the program: in our tests on three such layers, two programs' gaps differed by 0.03 to 0.5 eV.", "The layer's values leave out spin–orbit coupling.", "The free layer keeps the order of spins that it has within the crystal, and no other was tried.", "The shortest contact between the crystal's layers is Cl–Cl.", "The layer was relaxed with about 14 Å of vacuum between its images, keeping its symmetry, and wasn't tested for distortions or unstable vibrations. Its cell is converged to about 0.3% by its stress, with any steps made between relaxations in fixed cells.", "The space group and the ground state are the bulk crystal's, as are the sizes of the errors in the later notes, though their warnings about the method hold for the layer too.", "The remaining notes are on the crystal's structure and ground state.", "r²SCAN+U+rVV10 can choose the wrong magnetic order, or give one to a crystal that really has none."], "caution": "Some of these results are doubtful; see the notes after them.", "values": {"exfoliation_energy_meV_per_Å2": 12.5, "exfoliation_energy_meV_per_atom": 48, "layer_band_gap_eV": 0.15, "layer_gap_is_direct": false, "layer_least_direct_gap_within_one_spin_eV": 0.34, "layer_valence_top_at": "Γ", "layer_conduction_bottom_at": "k = (0.5, −0.5)", "layer_band_gap_hse06_eV": 1.16, "layer_ionisation_energy_eV": [6.98, 7.17], "layer_electron_affinity_eV": [6.83, 7.02], "layer_step_in_vacuum_level_eV": 0.19, "layer_magnetic_order": "ferromagnetic", "layer_net_moment_μB_per_formula_unit": 13.0, "layer_thickness_between_outermost_nuclei_Å": 2.88, "layer_strain_when_freed_percent": 0.0, "layer_spacing_in_the_crystal_Å": 5.66, "shortest_contact_between_layers_Å": 3.47}, "structure": {"free_layer": {"layer_group_in_its_standard_setting": "cm11", "cell": {"a": 6.968, "b": 6.968, "gamma": 119.51}, "columns": ["element", "x", "y", "height_Å", "moment_within_its_sphere_μB"], "atoms": [["Mn", 0.0003, 0.9997, -0.121, 4.21], ["Mn", 0.0021, 0.4892, -0.051, 3.73], ["Mn", 0.5108, 0.9979, -0.051, 3.73], ["Cl", 0.3565, 0.1462, -1.439, -0.02], ["Cl", 0.8538, 0.6435, -1.439, -0.02], ["Cl", 0.3347, 0.6653, -1.32, -0.08], ["Cl", 0.675, 0.3251, 1.242, -0.08], ["Cl", 0.1581, 0.3428, 1.311, -0.03], ["Cl", 0.6572, 0.8419, 1.311, -0.03], ["Cl", 0.1643, 0.8357, 1.439, 0.11], ["F", 0.8376, 0.1624, -0.98, 0.1]], "relaxed_in": "r²SCAN+U+rVV10 (U = 1.7 eV on Mn)"}, "bulk_crystal": {"cell": {"a": 12.038, "b": 7.02, "c": 7.942, "beta": 134.55}, "sites": [["Mn", "2a", 0, 0, 0], ["Mn", "4b", 0.2481, 0.2458, 0.0102], ["Cl", "2a", 0.4352, 0, 0.2336], ["Cl", "2a", 0.566, 0, 0.7902], ["Cl", "2a", 0.9604, 0, 0.272], ["Cl", "4b", 0.2113, 0.2494, 0.256], ["Cl", "4b", 0.2872, 0.2508, 0.7661], ["F", "2a", 0.0907, 0, 0.847]], "relaxed_in": "r²SCAN+U+rVV10 (U = 1.7 eV on Mn)", "starting_structure": "a calculated one from the Alexandria database"}}, "ground_state": {"method": "r²SCAN+U+rVV10", "program": "dft", "energy_above_hull_meV_per_atom": 46, "magnetic_order": "ferromagnetic", "kind_of_order_is_decided_in_this_method": false}, "notes_on_the_results": {"notes": ["Where the edges lie is less sure than the gap, since other valleys may come close.", "In HSE06, by the DFT code, at the same positions and without spin–orbit coupling or a dipole correction, the layer's gap is 1.16 eV. The crystal's gap in HSE06 is 0.99 eV.", "Its electrons with a Hubbard U keep the orbitals that they fill in the crystal.", "The remaining notes are on the crystal's structure and ground state.", "The magnetic order is undecided, since the lowest states are too close to rank with confidence.", "The gap depends on the order: in r²SCAN+U+rVV10 and on the same k-points, another state, with opposed spins and no net moment, has a gap of 0.50 eV.", "The crystal comes out as a metal with its U, which suits insulators: a U favours moments, and an order of charges or orbitals that would open a gap can be missed."]}, "run_times": {"this_property": ["r²SCAN+U+rVV10 single point, 9 runs (11 atoms, spin-polarised): from 19 s (64 k-points, cell with vacuum) to 4.6 min (768 k-points) on 16 vCPUs, summing to 19 min.", "r²SCAN+U+rVV10 relaxation in a fixed cell, 3 runs (11 atoms, 64 k-points, spin-polarised, cell with vacuum): from 45 s (6 steps) to 80 s (4 steps) on 16 vCPUs, summing to 3.3 min.", "r²SCAN+U+rVV10 single point with band energies, 2 runs (11 atoms, 25 k-points, spin-polarised, cell with vacuum): 70 s (bands at 37 k-points) and 2.0 min (bands at 78 k-points) on 16 vCPUs (Intel Xeon).", "HSE06 single point with band energies (11 atoms, 9 k-points, bands at 6 k-points, spin-polarised, cell with vacuum): 48 s on 16 vCPUs (AMD EPYC).", "HSE06 single point, 2 runs (11 atoms, 4×4×4 k-mesh, spin-polarised): 34 to 46 s each on 16 vCPUs.", "PBEsol+U single point, 2 runs (11 atoms, 16 k-points, spin-polarised): 13 s each on 4 vCPUs (Intel Xeon).", "PBEsol+U search for the lowest filling of the orbitals (11 atoms, 16 k-points, spin-polarised, light settings): 37 s on 4 vCPUs (Intel Xeon).", "Together these used 7.4 vCPU-hours."]}}